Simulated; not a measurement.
{"formula": "Sc2Ni9Cu", "space_group": "P4/mmm", "property": "relaxed structure and formation energy", "method": {"name": "r²SCAN", "program": "dft", "known_error": "On magnetic metals in our tests, it missed measured formation enthalpies by 0.08 eV per atom and volumes by 2% on average. Its competing phases and elements may have used any of our builds. Put on one zero, their energies agreed within 0.13 meV per atom in nine of ten, but about one magnetic run in fifty ended in another state."}, "notes": ["A learned potential took the relaxation's first steps, and DFT finished it. No distortion of lower symmetry was looked for, except any that an order of spins or orbitals brings, so the crystal may be unstable against one.", "The hull is built from a list of measured and predicted phases of these elements, in the same method. Most of those were relaxed by a learned potential and then loosely by DFT, which in a few left the potential's cell as it was.", "In our tests the cohesive energies of 22 transition metals missed by 0.4 eV per atom on average, and a compound carries its elements' errors in proportion.", "The states at the Fermi level are averaged over about 0.1 eV.", "A label such as Ni1 counts that element's sites, in the structure's order.", "The formation energy is relative to hcp Sc (ferromagnetic in r²SCAN, unlike the real metal; the moments lower that metal by about 40 meV per Sc atom), ferromagnetic fcc Ni and fcc Cu.", "Our list of phases has no other structure of this formula, so none was compared.", "r²SCAN can give a metal moments that are too large, or that the real one lacks, and can choose the wrong order."], "structure": {"cell": {"a": 3.632, "c": 10.775}, "sites": [["Sc", "2g", 0, 0, 0.3273], ["Ni", "1c", 0.5, 0.5, 0], ["Ni", "2e", 0, 0.5, 0.5], ["Ni", "2h", 0.5, 0.5, 0.3288], ["Ni", "4i", 0, 0.5, 0.1543], ["Cu", "1a", 0, 0, 0]], "relaxed_in": "r²SCAN", "before_relaxation": {"source": "a calculated one from the Alexandria database", "space_group": "P4/mmm", "cell": {"a": 3.663, "c": 10.939}, "sites": [["Sc", "2g", 0, 0, 0.3282], ["Ni", "1c", 0.5, 0.5, 0], ["Ni", "2e", 0, 0.5, 0.5], ["Ni", "2h", 0.5, 0.5, 0.3289], ["Ni", "4i", 0, 0.5, 0.1549], ["Cu", "1a", 0, 0, 0]]}}, "values": {"formation_energy_eV_per_atom": -0.207, "energy_above_hull_meV_per_atom": 67, "cohesive_energy_eV_per_atom": 4.69, "band_gap_eV": 0.0, "states_at_fermi_level_per_eV_per_atom": 0.84, "unenhanced_sommerfeld_coefficient_mJ_per_K2_per_mol_of_atoms": 1.98, "density_g_per_cm3": 7.97, "volume_Å3_per_atom": 11.84, "magnetic_order": "ferromagnetic", "kind_of_order_is_decided_in_this_method": true, "net_moment_μB_per_formula_unit": 3.23, "dimensions_of_bonding": 3, "is_polar": false, "nearest_neighbours_Å": {"Ni–Cu": 2.46, "Ni–Ni": 2.46, "Sc–Ni": 2.57}, "neighbours": {"Sc": "12 Ni (4 at 2.57 and 8 at 2.60 Å) [cuboctahedron]", "Ni1": "8 Ni at 2.46 Å and 4 Cu at 2.57 Å [cuboctahedron]", "Ni2": "8 Ni (4 at 2.57 and 4 at 2.59 Å) and 4 Sc at 2.60 Å [cuboctahedron]", "Ni3": "4 Sc at 2.57 Å and 8 Ni (4 at 2.59 and 4 at 2.61 Å) [cuboctahedron]", "Ni4": "8 Ni (2 at 2.46, 4 at 2.57 and 2 at 2.61 Å), 2 Cu at 2.46 Å and 2 Sc at 2.60 Å [cuboctahedron]", "Cu": "12 Ni (8 at 2.46 and 4 at 2.57 Å) [cuboctahedron]"}, "shortest_distances_of_other_pairs_Å": {"Sc–Cu": 3.53, "Sc–Sc": 3.63, "Cu–Cu": 3.63}, "lowest_mixture_of_other_formulas": [{"formula": "ScNi4", "space_group": "C2/m", "share_of_atoms": 0.833, "formation_energy_eV_per_atom": -0.329, "structure_is_by_analogy": true}, {"formula": "Cu", "share_of_atoms": 0.083}, {"formula": "Ni", "share_of_atoms": 0.083}], "energy_above_that_mixture_meV_per_atom": 67}, "run_times": {"relaxation_and_ground_state": ["The learned potential PET-OMat, first guess at the structure, which DFT may not use (12 atoms): 9 s on 4 vCPUs (AMD EPYC).", "r²SCAN single point, 12 runs (12 atoms): from 10 s (100 k-points, spin-polarised) to 46 s (324 k-points, spin-polarised, light settings) on 4 vCPUs, summing to 6.9 min.", "r²SCAN single point, 2 runs (12 atoms, spin-polarised): 10 s (324 k-points, light settings) and 14 s (588 k-points) on 16 vCPUs.", "r²SCAN relaxation, 2 runs (12 atoms, 5 steps): 15 s (256 k-points, spin-polarised) and 28 s (588 k-points) on 16 vCPUs (Intel Xeon).", "r²SCAN single point with band energies (12 atoms, 588 k-points, bands at 170 k-points, spin-polarised): 19 s on 16 vCPUs (AMD EPYC).", "Together these used 51 vCPU-minutes."]}}